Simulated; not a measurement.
{"series": "Permittivity and gap: rutile TiO₂ with 1 M for Ti and 2 Ta for Ti in 16 formula units, in the lowest arrangement found, stress-free", "what_changes": "M", "about": "These values are gathered from the members' own records, and the series may have further members that aren't given here. A pair of members is compared in the methods that have both. The methods disagree on it if two put it in opposite orders, each by more than any stated margin, and it's otherwise too close to tell if one is within that margin. Signs are counted likewise. A percentage is null where the mean size is within the margin. Agreement between methods doesn't show that they're right.", "quantities": [{"quantity": "1000 over the mean static permittivity", "methods_and_checks": ["DFT in VASP at 0 K, in small ordered cells, from structures that the learned potential PET-MAD proposed. Each functional has its own relaxations. A ferroelectric cell's permittivity is that of one frozen domain. So a dopant or strain that makes it more polar can lower it here, and yet raise it at room temperature, by bringing the Curie point nearer. No such permittivity has a check against measurements. Of the checks against measurements that bear on such cells, r²SCAN+rVV10 passed 1 and missed 3, as the members' records say. It missed the check of changes with doping and alloying. A doped cell is one arrangement in one shape of cell, either of which can decide the sign of a change. Undoped rutile TiO₂ is much too soft here. Its permittivity in r²SCAN+rVV10 is about 270 along a and 440 along c, against a measured 90 and 167 at room temperature, and 115 and 251 at 4 K (Samara and Peercy). So it probably turns polar too readily with strain or dopants. In PBEsol even the stress-free crystal distorts, by its vibration at (½, ½, ¼), which the real one doesn't."], "members": [{"member": "Ba", "note": "As the cell repeats, its added Ta and Ba atoms form endless rows of sites under 4.7 Å apart. By formal charges, its ions' shifts give a polarisation in µC/cm² of 23 in r²SCAN+rVV10, 28.5 in PBEsol and 18.5 in the LDA. Its own record lists a doubt.", "r²SCAN+rVV10": 7.7, "PBEsol": 7.4, "LDA": 7.0}, {"member": "Be", "note": "By formal charges, its ions' shifts give a polarisation in µC/cm² of 14 in r²SCAN+rVV10, 13.1 in PBEsol and 14.5 in the LDA. Its own record lists a doubt.", "r²SCAN+rVV10": 7.4, "PBEsol": 5.6, "LDA": 8.0}, {"member": "Ca", "note": "As the cell repeats, its added Ca and Ta atoms form endless rows of sites under 4.7 Å apart. By formal charges, its ions' shifts give a polarisation in µC/cm² of 7.5 in r²SCAN+rVV10, 10.2 in PBEsol and 4.1 in the LDA. Its own record lists a doubt.", "r²SCAN+rVV10": 5.8, "PBEsol": 5.1, "LDA": 3.6}, {"member": "Mg", "note": "By formal charges, its ions' shifts give a polarisation in µC/cm² of 2.7 in r²SCAN+rVV10, 7 in PBEsol and 1.5 in the LDA. Its own record lists a doubt.", "r²SCAN+rVV10": 3.6, "PBEsol": 5.0, "LDA": 4.2}, {"member": "Pb", "note": "As the cell repeats, its added Ta and Pb atoms form endless rows of sites under 4.7 Å apart. By formal charges, its ions' shifts give a polarisation in µC/cm² of 6.5 in r²SCAN+rVV10, 7 in PBEsol and 4.6 in the LDA. Its own record lists a doubt.", "r²SCAN+rVV10": 4.9, "PBEsol": 4.3, "LDA": 2.9}, {"member": "Sr", "note": "As the cell repeats, its added Sr and Ta atoms form endless rows of sites under 4.7 Å apart. By formal charges, its ions' shifts give a polarisation in µC/cm² of 12 in r²SCAN+rVV10, 15.9 in PBEsol and 8.3 in the LDA. Its own record lists a doubt.", "r²SCAN+rVV10": 7.0, "PBEsol": 6.5, "LDA": 5.1}, {"member": "Zn", "note": "By formal charges, its ions' shifts give a polarisation in µC/cm² of 3.2 in r²SCAN+rVV10, 6.9 in PBEsol and 1.5 in the LDA. Its own record lists a doubt.", "r²SCAN+rVV10": 4.0, "PBEsol": 4.7, "LDA": 3.7}], "agreement": {"margin": 0.3, "all methods": {"on_each_member's_sign": {"agree": 7, "disagree": 0}, "on_each_pair's_order": {"agree": 14, "disagree": 6, "too_close_to_tell": 1}}, "PBEsol against r²SCAN+rVV10": {"on_each_member's_sign": {"agree": 7, "disagree": 0}, "on_each_pair's_order": {"agree": 15, "disagree": 3, "too_close_to_tell": 3}, "mean_difference": -0.257, "mean_absolute_difference_as_percent_of_the_mean_size": 14.9, "mean_absolute_difference_in_changes_between_members_as_percent_of_their_mean_size": 59.9}, "LDA against r²SCAN+rVV10": {"on_each_member's_sign": {"agree": 7, "disagree": 0}, "on_each_pair's_order": {"agree": 15, "disagree": 4, "too_close_to_tell": 2}, "mean_difference": -0.843, "mean_absolute_difference_as_percent_of_the_mean_size": 20.5, "mean_absolute_difference_in_changes_between_members_as_percent_of_their_mean_size": 71.7}}}, {"quantity": "the permittivity between fields of ±1 MV/cm along the most polarisable axis", "methods_and_checks": ["DFT in VASP at 0 K, in small ordered cells, from structures that the learned potential PET-MAD proposed. Each functional has its own relaxations. Of the checks against measurements that bear on such cells, r²SCAN+rVV10 passed none and missed 1, as the members' records say. A doped cell is one arrangement in one shape of cell, either of which can decide the sign of a change."], "members": [{"member": "Ba", "note": "As the cell repeats, its added Ta and Ba atoms form endless rows of sites under 4.7 Å apart. Its own record lists a doubt.", "r²SCAN+rVV10": 182.0, "PBEsol": 154.0, "LDA": 225.0}, {"member": "Be", "note": "Its own record lists a doubt.", "r²SCAN+rVV10": 162.0, "PBEsol": 210.0, "LDA": 156.0}, {"member": "Ca", "note": "As the cell repeats, its added Ca and Ta atoms form endless rows of sites under 4.7 Å apart. Its own record lists a doubt.", "r²SCAN+rVV10": 284.0, "PBEsol": 379.0, "LDA": 248.0}, {"member": "Mg", "note": "The field switches it in PBEsol. Its own record lists a doubt.", "r²SCAN+rVV10": 247.0, "PBEsol": 319.0, "LDA": 225.0}, {"member": "Pb", "note": "As the cell repeats, its added Ta and Pb atoms form endless rows of sites under 4.7 Å apart. The field switches it in PBEsol. Its own record lists a doubt.", "r²SCAN+rVV10": 276.0, "PBEsol": 333.0, "LDA": 256.0}, {"member": "Sr", "note": "As the cell repeats, its added Sr and Ta atoms form endless rows of sites under 4.7 Å apart. Its own record lists a doubt.", "r²SCAN+rVV10": 281.0, "PBEsol": 246.0, "LDA": 260.0}, {"member": "Zn", "note": "The field switches it in r²SCAN+rVV10 and PBEsol. Its own record lists a doubt.", "r²SCAN+rVV10": 246.0, "PBEsol": 313.0, "LDA": 223.0}], "agreement": {"margin": 7.7, "all methods": {"on_each_member's_sign": {"agree": 7, "disagree": 0}, "on_each_pair's_order": {"agree": 12, "disagree": 5, "too_close_to_tell": 4}}, "PBEsol against r²SCAN+rVV10": {"on_each_member's_sign": {"agree": 7, "disagree": 0}, "on_each_pair's_order": {"agree": 15, "disagree": 3, "too_close_to_tell": 3}, "mean_difference": 39.4, "mean_absolute_difference_as_percent_of_the_mean_size": 24.0, "mean_absolute_difference_in_changes_between_members_as_percent_of_their_mean_size": 102.5}, "LDA against r²SCAN+rVV10": {"on_each_member's_sign": {"agree": 7, "disagree": 0}, "on_each_pair's_order": {"agree": 15, "disagree": 1, "too_close_to_tell": 5}, "mean_difference": -12.1, "mean_absolute_difference_as_percent_of_the_mean_size": 10.2, "mean_absolute_difference_in_changes_between_members_as_percent_of_their_mean_size": 46.0}}}, {"quantity": "the gap, in eV", "methods_and_checks": ["DFT in VASP at 0 K, in small ordered cells, from structures that the learned potential PET-MAD proposed. Each functional has its own relaxations, but for the hybrids and any G₀W₀, which are on the r²SCAN+rVV10 structures. Of the checks against measurements that bear on such cells, HSE06 passed 1 and missed none, as the members' records say. A doped cell is one arrangement in one shape of cell, either of which can decide the sign of a change."], "members": [{"member": "Ba", "note": "As the cell repeats, its added Ta and Ba atoms form endless rows of sites under 4.7 Å apart. Its own record lists a doubt.", "r²SCAN+rVV10": 2.39, "PBEsol": 2.1, "LDA": 1.95, "HSE06": 3.58, "dielectric-dependent hybrid": 3.34}, {"member": "Be", "note": "Its own record lists a doubt.", "r²SCAN+rVV10": 2.35, "PBEsol": 2.01, "LDA": 1.97, "HSE06": 3.55, "dielectric-dependent hybrid": 3.29}, {"member": "Ca", "note": "As the cell repeats, its added Ca and Ta atoms form endless rows of sites under 4.7 Å apart. Its own record lists a doubt.", "r²SCAN+rVV10": 2.23, "PBEsol": 1.9, "LDA": 1.8, "HSE06": 3.4, "dielectric-dependent hybrid": 3.13}, {"member": "Mg", "note": "Its own record lists a doubt.", "r²SCAN+rVV10": 2.22, "PBEsol": 1.91, "LDA": 1.83, "HSE06": 3.4, "dielectric-dependent hybrid": 3.12}, {"member": "Pb", "note": "As the cell repeats, its added Ta and Pb atoms form endless rows of sites under 4.7 Å apart. Its own record lists a doubt.", "r²SCAN+rVV10": 0.95, "PBEsol": 0.89, "LDA": 0.57, "HSE06": 1.69, "dielectric-dependent hybrid": 1.64}, {"member": "Sr", "note": "As the cell repeats, its added Sr and Ta atoms form endless rows of sites under 4.7 Å apart. Its own record lists a doubt.", "r²SCAN+rVV10": 2.29, "PBEsol": 1.98, "LDA": 1.85, "HSE06": 3.47, "dielectric-dependent hybrid": 3.21}, {"member": "Zn", "note": "Its own record lists a doubt.", "r²SCAN+rVV10": 2.25, "PBEsol": 1.94, "LDA": 1.85, "HSE06": 3.43, "dielectric-dependent hybrid": 3.13}], "agreement": {"margin": 0.02, "all methods": {"on_each_member's_sign": {"agree": 7, "disagree": 0}, "on_each_pair's_order": {"agree": 15, "disagree": 0, "too_close_to_tell": 6}}, "PBEsol against r²SCAN+rVV10": {"on_each_member's_sign": {"agree": 7, "disagree": 0}, "on_each_pair's_order": {"agree": 19, "disagree": 0, "too_close_to_tell": 2}, "mean_difference": -0.279, "mean_absolute_difference_as_percent_of_the_mean_size": 13.3, "mean_absolute_difference_in_changes_between_members_as_percent_of_their_mean_size": 19.8}, "LDA against r²SCAN+rVV10": {"on_each_member's_sign": {"agree": 7, "disagree": 0}, "on_each_pair's_order": {"agree": 15, "disagree": 0, "too_close_to_tell": 6}, "mean_difference": -0.409, "mean_absolute_difference_as_percent_of_the_mean_size": 19.5, "mean_absolute_difference_in_changes_between_members_as_percent_of_their_mean_size": 7.3}, "HSE06 against r²SCAN+rVV10": {"on_each_member's_sign": {"agree": 7, "disagree": 0}, "on_each_pair's_order": {"agree": 19, "disagree": 0, "too_close_to_tell": 2}, "mean_difference": 1.12, "mean_absolute_difference_as_percent_of_the_mean_size": 53.4, "mean_absolute_difference_in_changes_between_members_as_percent_of_their_mean_size": 30.6}, "dielectric-dependent hybrid against r²SCAN+rVV10": {"on_each_member's_sign": {"agree": 7, "disagree": 0}, "on_each_pair's_order": {"agree": 18, "disagree": 0, "too_close_to_tell": 3}, "mean_difference": 0.883, "mean_absolute_difference_as_percent_of_the_mean_size": 42.1, "mean_absolute_difference_in_changes_between_members_as_percent_of_their_mean_size": 19.8}}}]}